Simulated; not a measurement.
{"formula": "TiMnIrSi", "space_group": "F-43m", "property": "refractive index and optical absorption", "method": {"name": "r²SCAN by independent particles, moved to HSE06's gap, without excitons, local fields, phonons or spin–orbit coupling", "program": "dft"}, "notes": ["The onsets share the error of HSE06's gap. In our tests on eight compounds of Cr, Fe, Co or Ni without moments, HSE06's gap was always wider than the measured one, by 0.5 to 2.3 eV, about as much as it lay above plain r²SCAN's.", "The remaining notes are on the crystal's structure and ground state.", "In an intermetallic compound, boride, carbide or silicide of a transition metal, the gap in r²SCAN can be too wide as well as too narrow."], "caution": "Some of these results are doubtful; see the notes after them.", "structure": {"cell": {"a": 5.88}, "sites": [["Ti", "4a", 0, 0, 0], ["Mn", "4c", 0.25, 0.25, 0.25], ["Ir", "4d", 0.75, 0.75, 0.75], ["Si", "4b", 0.5, 0.5, 0.5]], "relaxed_in": "r²SCAN", "starting_structure": "a calculated one from the Open Quantum Materials Database"}, "values": {"refractive_index_at_long_wavelengths": 4.25, "electronic_permittivity": 18.0, "refractive_index_at_589_nm": 4.96, "abbe_number": null, "onset_of_direct_absorption_at_1_per_μm_eV": 2.28, "onset_above_band_gap_eV": 0.99, "onset_of_direct_absorption_at_10_per_μm_eV": 2.6, "direct_absorption_at_589_nm_per_μm": 0.027, "efficiency_of_an_ideal_solar_cell_0.5_μm_thick_by_direct_absorption_percent": 8.4}, "ground_state": {"method": "r²SCAN", "program": "dft", "energy_above_hull_meV_per_atom": 80, "magnetic_order": "none"}, "notes_on_the_results": {"notes": ["The shift to HSE06's gap, of 1.13 eV, is probably set by d or f levels. It would then be false for the other transitions, and this spectrum far from the real one.", "Every transition is moved up by 1.13 eV, which makes the least direct gap 1.91 eV, as in HSE06. The band gap in HSE06 is 1.29 eV, and without phonons nothing is absorbed between the two.", "The transition across r²SCAN's least direct gap, at X, is forbidden or nearly so: its Kane energy 2|p|²/m is under 0.01 eV. The first transition at that point whose mean Kane energy is 1 eV or more lies 1.75 eV higher.", "Direct absorption that is under 1 per μm, but can still matter in a thick piece, begins at the least direct gap of 1.91 eV.", "Up to 9 eV, the mean ε₂, smoothed, has peaks of 40 at 3.7 eV, 29 at 4.9 eV and 16 at 6.0 eV.", "Light of 589 nm lies above the direct gap, so the index there is the real part of a complex one, which we haven't tested and which can change fast with the wavelength. The index rises by 0.8618 from 656 to 486 nm, for an Abbe number of 4.6, which doesn't count, since the crystal absorbs at or near those wavelengths.", "Sunlight (AM1.5G) offers 36.2 mA/cm² above the band gap of 1.29 eV, of which a film 500 nm thick on a mirror, with no reflection at its front, absorbs 9.5 by direct transitions. With only the radiative loss of a perfect absorber with that gap, a film's efficiency would be 8.4%. With so indirect a gap a real film also absorbs with a phonon's help, as silicon does, and could be far more efficient. That is as uncertain as the absorption near the edge.", "The shift exceeds the gap that it corrects, so the strength of the absorption near the edge is uncertain. If p, d or f levels of Ir form a band edge, spin–orbit coupling mixes them, which can brighten a weak or forbidden transition, though not one that parity forbids."], "on_the_method": {"known_error": "In our test on pyrite, in which so large a shift was set by d levels, this method put the edge of absorption over 1 eV too high."}}, "run_times": {"this_property": ["HSE06 single point with band energies (4 atoms, 7×7×7 k-mesh, bands at 2 k-points): 15 s on 16 vCPUs (AMD EPYC).", "r²SCAN single point with independent-particle optics, 2 runs (4 atoms, 9×9×9 k-mesh): 8 s (1 k-point for the optics, 21 empty bands) and 27 s (28 empty bands) on 4 vCPUs (AMD EPYC).", "Together these used 6.3 vCPU-minutes."]}}